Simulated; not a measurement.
{"step": "CH3C(O)CHC(CH2)O* → CH2C(O)CHC(CH2)O* + H*", "face": "Rh(100)", "about": "Part of a network of reactions for the thermal atomic layer deposition of Rh on itself. The slab was cut from the crystal at rev-vdW-DF2's lattice (a = 3.811 Å), and is 7.6 Å thick, with its lowest 60% of atoms held. In rev-vdW-DF2 its surface energy is 14% above that of the lowest face that was tried, (111). In rev-vdW-DF2's tests of this slab with Cl, CO and an adatom, a finer k-mesh than the energies' moved an energy of adsorption by up to 0.01 eV (0.6%), a wider cell (where the site was the same) by 0.007 eV (0.4%), and more held layers by 0.02 eV (1.1%), where the percentages are of those energies' mean size.", "method": "Plane-wave PAW DFT in our DFT code. rev-vdW-DF2 made the structures and vibrations, from starts that learned potentials proposed, and r²SCAN+rVV10, optB88-vdW and RPBE are single points on those structures. optB88-vdW is close kin to rev-vdW-DF2, so their agreement shows little, and RPBE has no dispersion, so it binds large fragments too weakly. A star marks what is adsorbed. Each fragment is alone in its cell on a clean face, where a film that grows is crowded and rough. Energies are electronic, with no zero-point energy unless they say so. The slab is Rh80, with its lowest 48 atoms held, in a cell of 1.16 nm² by 25 Å, with a dipole correction. Its k-mesh is 2×2 shifted for structures and 3×3 for energies, which are extrapolated from a Gaussian smearing of 0.2 eV. Each energy had a search for lower electronic states. rev-vdW-DF2's also tested for a magnet, and the other methods have spin only where it found one. Wavenumbers are with the slab held still, so by the reduced mass the stretch of a bond to one of its atoms is too low, by up to about half where that atom is much the lighter. Reactants and products are each at their lowest found, and apart, from runs that aren't among those timed here. Atoms count as bonded within 1.22 times the sum of their covalent radii plus 0.1 Å, and hollows of different stacking aren't told apart.", "search": "The learned potential PET-MAD began 18 scans and 40 guesses with the bonds half made, and refined the lowest, which it also tried at 24 other places. Another learned potential climbed from 32 copies of the lowest tops. DFT tried 2 of the lowest paths, and a lower one may exist. Moves between sites and conformers are taken to be faster than the step. One calculator jumped between all these structures, which is the likely cause of any warning on its trajectory's energy.", "known_errors": ["Against 15 barriers of small molecules on Ru, Rh, Ir and NiAl, derived from measurements (three are those of functionals that match molecular beams, one of them RPBE), the mean absolute error was 0.41 eV (46% of the mean size) in rev-vdW-DF2, 0.50 (55%) in r²SCAN+rVV10, 0.35 (39%) in optB88-vdW and 0.16 (18%) in RPBE. On average rev-vdW-DF2 put the 7 from the gas 0.56 eV (77%) too low, the 5 splittings on the surface 0.29 eV (31%) too low and the 3 recombinations 0.28 eV (22%) too high. In rev-vdW-DF2, 29 differences between them of over 0.2 eV (0.87 on average) were 58% off, and 86% had the right sign. So rev-vdW-DF2 missed our pass mark (0.2 eV and 25%, with differences under 50% off and 85% right in sign). RPBE met it. Trends between faces are barely tested. No measured case had a halogen, a precursor or a large ligand, or was on Mo or a silicide.", "A random 162 steps were searched again on PET-MAD alone, about three times as hard and from another seed. In rev-vdW-DF2 its top was over 0.1 eV lower (about 14% of a typical barrier) in 24, and that much higher in 11. Only 10 of the lower ones were converged saddles that lead to the products, and those were at most 0.5 eV lower.", "As a test of the program alone, VASP made r²SCAN+rVV10 single points on the same structures for 1099 steps of smaller fragments without spin. Its barriers differed from our DFT code's by a mean 0.004 eV (0.6% of their mean size), and by at most 0.03."], "outcome": "The top is a saddle that was converged on DFT's forces, with a negative curvature along its mode. DFT relaxations from its two sides gave the structures before and after it. Those could stop at 0.05 eV/Å, so either may be a shelf and no true minimum.", "top_above_the_reactants_eV": {"rev-vdW-DF2": 0.26, "r²SCAN+rVV10": 0.2, "optB88-vdW": 0.34, "RPBE": 0.38, "range": "0.18 eV, 61% of their mean size (0.14 eV without RPBE)"}, "reaction_energy_eV": {"rev-vdW-DF2": -0.44, "r²SCAN+rVV10": -0.57, "optB88-vdW": -0.39, "RPBE": -0.29, "range": "0.28 eV, 66% of their mean size (0.18 eV without RPBE)", "signs": "agree"}, "rates": {"about": "By transition-state theory, at kT/h over the highest in free energy of the top and the two sides, with no tunnelling, diffusion or count of equivalent paths. Where two fragments meet, a constant is per site, and is to be multiplied by both coverages. The adsorbate's atoms vibrate harmonically on a rigid slab, with imaginary modes and those under 50 cm⁻¹ raised to that, which understates the entropy of what is loosely bound.", "°C": [200, 300, 400], "forward": {"rev-vdW-DF2_zero_point_change_to_the_top_eV": -0.13, "rev-vdW-DF2_prefactor_over_the_top_at_300_°C_per_s": "5.5e+12", "log10_rate_constant_per_s": {"rev-vdW-DF2": [11.3, 11.6, 11.8], "r²SCAN+rVV10": [12.0, 12.2, 12.3], "optB88-vdW": [10.5, 10.9, 11.2], "RPBE": [10.1, 10.6, 10.9], "range": [1.9, 1.6, 1.4], "range_without_RPBE": [1.5, 1.3, 1.1]}}, "backward": {"rev-vdW-DF2_zero_point_change_to_the_top_eV": 0.0, "rev-vdW-DF2_prefactor_over_the_top_at_300_°C_per_s": "7.4e+12", "log10_rate_constant_per_s": {"rev-vdW-DF2": [5.4, 6.8, 7.7], "r²SCAN+rVV10": [4.7, 6.2, 7.2], "optB88-vdW": [5.1, 6.5, 7.5], "RPBE": [5.8, 7.1, 8.0], "range": [1.1, 0.9, 0.8], "range_without_RPBE": [0.7, 0.6, 0.5]}}}, "in_rev-vdW-DF2": {"apart": {"CH3C(O)CHC(CH2)O*": "C to 1 Rh (×3); O to 2 Rh (×2)", "CH2C(O)CHC(CH2)O*": "C to 1 Rh (×3); O to 2 Rh (×2)", "H*": "H to 2 Rh"}, "along_the_path": {"before": {"eV_against_the_top_on_the_structures_mesh": -0.16, "parting_C9–H10_Å": 1.1, "bonded": "C to 1 Rh (×2); O to 2 Rh (×2)"}, "top": {"eV_against_the_top_on_the_structures_mesh": 0.0, "parting_C9–H10_Å": 1.41, "bonded": "C to 1 Rh (×5); O to 2 Rh (×2); H to 1 Rh"}, "after": {"eV_against_the_top_on_the_structures_mesh": -0.6, "parting_C9–H10_Å": 2.77, "bonded": "C to 1 Rh (×3); O to 2 Rh (×2); H to 3 Rh"}}, "at_the_top": {"bonds_to_the_slab_Å": {"C1–Rh(s)": [2.12], "C4–Rh(s)": [2.47], "O5–Rh(s)": [2.14, 2.17], "C6–Rh(s)": [2.11], "C8–Rh(s)": [2.39], "C9–Rh(s)": [2.25], "H10–Rh(s)": [1.69], "O13–Rh(s)": [2.12, 2.18]}, "own_bonds_Å": {"C1–C4": 1.45, "C4–O5": 1.34, "C4–C6": 1.46, "C6–C8": 1.46, "C8–C9": 1.47, "C8–O13": 1.34}, "bader_charge_e": -0.86, "bader_charges_e": {"C1": -0.1, "C4": 0.58, "O5": -1.01, "C6": -0.09, "C8": 0.57, "C9": -0.09, "O13": -1.01}, "work_function_eV": {"clean": 5.37, "with_it": 4.61}, "d_band_centre_of_the_bonded_atoms_when_clean_eV": -1.69, "largest_move_of_a_slab_atom_Å": 0.19, "wavenumbers_cm-1": "748i 112 159 177 242 269 285 359 370 384 405 420 450 517 571 604 660 700 795 846 880 897 914 983 1066 1103 1131 1222 1257 1264 1379 1400 1408 1700 2986 2998 3046 3072 3079", "structure_Å": "C1 0.00 0.00 2.15; H2 -0.98 0.13 2.63; H3 0.58 -0.85 2.52; C4 0.77 1.21 1.93; O5 2.07 1.07 1.66; C6 0.15 2.52 2.09; H7 -0.80 2.53 2.63; C8 0.80 3.82 1.93; C9 0.15 5.05 2.39; H10 -0.19 6.11 1.52; H11 0.86 5.72 2.90; H12 -0.78 4.90 2.96; O13 2.11 3.88 1.66; Rh(s) -0.23 -0.31 0.06; Rh(s) -0.26 2.38 0.02; Rh(s) 2.61 2.44 0.11; Rh(s) 2.52 -0.34 0.07; Rh(s) -0.22 5.09 0.18; Rh(s) 2.57 5.19 0.05"}}, "run_times": ["a search for a fragment's poses with the learned potential PET-MAD (93 atoms): 854 s on 16 vCPUs (AMD EPYC).", "a search for a step's saddles with the learned potential PET-MAD (93 atoms): 933 s on 16 vCPUs (Intel Xeon).", "rev-vdW-DF2 search for a saddle and its ends in our DFT code, with the learned potential PET-MAD choosing the steps (93 atoms): 1,242 s on 16 vCPUs (AMD EPYC).", "rev-vdW-DF2 relaxation of a slab in our DFT code (80 atoms): 67 s on 16 vCPUs (Intel Xeon).", "rev-vdW-DF2 single point on a slab in our DFT code, with a search for lower electronic states, 3 runs (80 to 93 atoms): 36 to 550 s each on 16 vCPUs (AMD EPYC, Intel Xeon).", "r²SCAN+rVV10 single point on a slab in our DFT code, with a search for lower electronic states, 2 runs (80 to 93 atoms): 157 to 567 s each on 16 vCPUs (AMD EPYC, Intel Xeon).", "optB88-vdW single point on a slab in our DFT code, with a search for lower electronic states, 2 runs (80 to 93 atoms): 129 to 262 s each on 16 vCPUs (Intel Xeon).", "RPBE single point on a slab in our DFT code, with a search for lower electronic states, 2 runs (80 to 93 atoms): 50 to 153 s each on 16 vCPUs (AMD EPYC, Intel Xeon).", "searches for saddles and their ends with a learned potential, and not DFT (93 atoms): 14 s on one shared H100.", "rev-vdW-DF2 force constants of an adsorbate by finite differences in our DFT code, 3 runs (93 atoms): 539 to 2,099 s each on 16 vCPUs (AMD EPYC, Intel Xeon)."]}